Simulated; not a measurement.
{"formula": "In3Sb5O12", "space_group": "I-43m", "property": "spin–orbit splittings at the band edges", "method": {"name": "r²SCAN with spin–orbit coupling", "program": "dft", "known_error": "In our tests on 11 semiconductors with no atom heavier than tellurium, r²SCAN's split-off energies were typically 5% under the measured ones (in Carrier and Wei, arXiv:cond-mat/0403409), while its gaps are usually too narrow, and its spin splittings have had only one test against measurement (Sakano et al., arXiv:1205.3005)."}, "notes": ["The bands, and so the gap, were made self-consistent with spin–orbit coupling, with no atom moved.", "Coordinates of k are in the reciprocal axes of the conventional cell.", "The remaining notes are on the crystal's structure and ground state.", "The gap in r²SCAN is typically 20 to 30% too narrow, by our tests."], "structure": {"cell": {"a": 10.582}, "sites": [["In", "12d", 0.25, 0.5, 0], ["Sb", "8c", 0.2412, 0.2412, 0.2412], ["Sb", "12e", 0.2836, 0, 0], ["O", "24g", 0.1027, 0.1027, 0.4028], ["O", "24g", 0.138, 0.138, 0.6607]], "relaxed_in": "r²SCAN", "starting_structure": "a calculated one from the Materials Project"}, "values": {"r²SCAN_gap_without_the_coupling_eV": 2.93, "r²SCAN_gap_with_the_coupling_eV": 2.92, "valence_top_at": "near k = (0.25, 0.08, 0)", "conduction_bottom_at": "Γ", "valence_spin_splitting_meV": 1, "conduction_spin_splitting_meV": 0, "conduction_spin_splitting_coefficient_α_eV_Å": "under 0.05"}, "ground_state": {"method": "r²SCAN", "program": "dft", "energy_above_hull_meV_per_atom": 6, "magnetic_order": "none"}, "notes_on_the_results": {"notes": ["Without the coupling, neither edge is a threefold level that lies clear of the other bands, so no split-off energy is given.", "Spins at the valence edge: the band's two branches lie within 1 meV of each other. The edge lies 0.156 Å⁻¹ from Γ, where time reversal makes them meet, and 24 meV higher than the band there. That is more than the splitting, so the edge has been moved by something else, and no linear coefficient describes it.", "Spins at the conduction edge: the band's two branches lie within 1 meV of each other. Near Γ they have no splitting that is linear in k, or one with a coefficient under 0.05 eV Å."]}, "run_times": {"this_property": ["r²SCAN+SOC single point with band energies (40 atoms, 3×3×3 k-mesh, with a search for the band edges over many further k-points): 2.2 min on 16 vCPUs (AMD EPYC)."]}}